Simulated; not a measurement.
{"formula": "CuMn2O4", "space_group": "I4_1/amd", "property": "optical response and colour of a metal", "method": {"name": "r²SCAN+U (U = 1.7 eV on Mn)", "program": "dft", "known_error": "In our tests on 21 metals, its reflectance near 633 nm missed the measured one by 4 percentage points in the median, but by 19 to 28 in copper, TiN and AuAl₂, and in an earlier test by 38 in VN."}, "notes": ["The spectrum is that of independent particles, without local fields or spin–orbit coupling. The free electrons' damping isn't calculated, but taken as 0.1 eV. The transitions between bands are smeared by 0.1 eV, and their lifetimes, which would smooth peaks and dips, are left out.", "A reflectance is a flat surface's at normal incidence, and the colour is that of its mirror reflection in daylight. They and ε are means over polarisations. The film is free-standing and has that mean ε, and the sunlight is AM1.5G. The sphere is far smaller than the wavelength, and a value for a range is a mean over photon energy. The dip is the lowest clear local minimum from 390 to 750 nm, and its place is only rough.", "These are the figures of the magnetic order that is given, and can change much with that order. The plasma energy and colour can be far off if the moments are false.", "The lowest plasmon is taken as the first energy at which ε₁ rises through zero with an ε₂ under 2, or under 5 if that zero is sharp. The strongest peak of energy loss can lie far higher.", "The remaining notes are on the crystal's structure and ground state.", "r²SCAN binds monovalent Cu in oxides too weakly against divalent Cu and the metal, by about 0.1 eV for each Cu atom in our test against measurement. So it makes Cu₂O unstable against CuO and Cu, though the real one is stable.", "r²SCAN+U can choose the wrong magnetic order, or give one to a crystal that really has none.", "With a U, an order of the d orbitals can distort a crystal far more than it really does."], "caution": "The crystal's structure or ground state is in some doubt; see the notes after the results.", "values": {"unscreened_plasma_energy_of_free_electrons_eV": 1.56, "least_unscreened_plasma_energy_over_polarisations_eV": 1.19, "polarisation_of_plasmon_and_onset": "along c", "lowest_plasmon_eV": 2.38, "interband_onset_eV": null, "width_of_clear_window_above_plasmon_eV": 0.7, "reflectance_percent": {"450 nm": 10, "550 nm": 29, "633 nm": 47, "650 nm": 47}, "permittivity_at_633_nm": {"ε1": -1.8, "ε2": 6.7}, "dip_in_reflectance": {"wavelength_nm": 490, "reflectance_percent": 9}, "interband_ε2": {"0.5 eV": 13, "0.75 eV": 9.3, "1 eV": 7.4, "1.25 eV": 7.0, "1.5 eV": 10, "2 eV": 5.8, "3 eV": 1.9, "5 eV": 4.0}, "plasmonic_quality_−ε1/ε2_at_633_nm": 0.26, "colour_CIELAB": {"L*": 62, "a*": 19, "b*": 39, "C*": 43}, "sunlight_absorbed_by_an_opaque_piece_percent": 66, "daylight_through_a_10_nm_film_percent": 74, "width_of_hyperbolic_range_eV": 0.0, "absorption_of_a_small_sphere_in_water_um2_per_um3": {"400 to 700 nm": 21, "700 to 1350 nm": 9.6}, "mean_interband_ε2_from_800_to_2500_nm": 9.1}, "structure": {"origin_choice": 2, "cell": {"a": 5.797, "c": 8.796}, "sites": [["Cu", "4a", 0, 0.75, 0.125], ["Mn", "8d", 0, 0, 0.5], ["O", "16h", 0, 0.0261, 0.2574]], "relaxed_in": "r²SCAN+U (U = 1.7 eV on Mn)", "starting_structure": "a calculated one from the Materials Project"}, "ground_state": {"method": "r²SCAN+U", "program": "dft", "energy_above_hull_meV_per_atom": 33, "magnetic_order": "ferrimagnetic", "kind_of_order_is_decided_in_this_method": false}, "notes_on_the_results": {"notes": ["The free electrons' plasma energy is 1.56 eV (1.2 across c and 2.1 along c). The plasmon is given for light polarised along c, where the crystal conducts best. That polarisation's ε₁ first rises through zero at 1.40 eV, but with an ε₂ of 6.7 that is too damped to count as a plasmon. The lowest zero that is sharp, or has little loss, is the plasmon at 2.38 eV. By axis, the lowest plasmons are: none under 8 eV (a zero at 0.16 eV is too damped) across c and 2.38 eV (a zero at 1.40 eV is too damped) along c.", "Up to 8 eV, the mean ε₂ of the transitions between bands has local peaks of 11 at 1.6 eV, 5.3 at 4.4 eV and 5.6 at 7.6 eV. For light polarised along c, the ε₂ of the transitions between bands is already over 1 at 0.3 eV, the lowest energy that is looked at, so no onset is given. But it falls under 1 higher up. Counting only energies below 5 eV, it stays there longest from 2.20 eV, and that stretch ends at 3.08 eV. It stays under 1 from the plasmon up to 3.08 eV, which is a clear window of 0.70 eV.", "At 633 nm, by axis, ε is −0.79 + 8.5i across c and −3.7 + 3.2i along c. Depending on the polarisation, it reflects 42% across c and 58% along c, a contrast of 17 points by the unrounded values.", "Between 0.5 and 5 eV, a small sphere of it in water absorbs with its most prominent peak at 2.09 eV, where its cross-section for each volume is 56 μm² per μm³ and ε is −2.6 + 1.8i for the polarisation that absorbs most. The sphere's plasmon needs ε₁ near −3.5 and a small ε₂.", "From 0.52 eV to 1.39 eV, ε₁ is negative for one polarisation and positive for another, and that is the widest of several such stretches. But to count as hyperbolic it has to be larger in size than ε₂ in both, and no such range is 0.05 eV wide. Within that stretch it comes nearest at 1.16 eV, where ε is 9.3 + 6.2i across c and −5.5 + 8.2i along c.", "The remaining notes are on the crystal's structure and ground state.", "The crystal's relaxation began in space group Fd-3m with 14 atoms in the primitive cell, and didn't keep that symmetry.", "The crystal comes out as a metal with its U, which suits insulators: a U favours moments, and an order of charges or orbitals that would open a gap can be missed."]}, "run_times": {"this_property": ["r²SCAN+U single point with independent-particle optics (14 atoms, 600 k-points, 70 empty bands, spin-polarised): 13 min on 16 vCPUs (AMD EPYC)."]}}